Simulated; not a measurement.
{"formula": "La2NiBi", "space_group": "Pnma", "property": "electric field gradients and quadrupole couplings", "method": {"name": "r²SCAN+rVV10", "program": "our DFT code", "known_error": "In our tests on 74 crystals, none a known magnet or with a U, 83 quadrupole couplings lay typically 10% from the measured ones, but small ones can be far off, and in four salts with nearly degenerate d orbitals Fe's Mössbauer splittings were mostly 1.6 to 3 times too large."}, "notes": ["The gradients are for atoms at rest. Vzz is the tensor's principal value of largest size. A coupling is the size of eQVzz/h, for the isotope's tabulated quadrupole moment Q (Stone, IAEA, INDC(NDS)-0833, 2021, and for Bi arXiv:2503.19488). A site's number counts its element's sites in the structure's order. The gradients are calculated with harder PAW data than usual, which can change the gradients at elements other than Bi by about a tenth.", "Spin–orbit coupling is left out, which can move the gradients at and beside Bi. In our tests it moved some heavy elements' by next to nothing, and Bi's in Bi₂Se₃ by over half.", "The gradient at Ni is less sure than the known error says. In our repeats of gradients over 0.3 × 10²¹ V/m² that passed our other checks, our DFT code's and VASP's sizes differed by over a quarter at 17 of 48 sites of Ni and 12 of 44 of Ir, against 4% of all others.", "The gradients are those of the magnetic state, whose order, uneven filling of the orbitals or slight distortion can give a site a gradient or an asymmetry that the structure's symmetry forbids. Where it makes a site's atoms differ, the largest is given. An NQR line leaves out the hyperfine field of that order, which would split it."], "caution": "Some of these results are doubtful; see the notes after them.", "structure": {"cell": {"a": 8.366, "b": 4.616, "c": 11.891}, "sites": [["La", "4c", 0.0392, 0.25, 0.1973], ["La", "4c", 0.2757, 0.25, 0.9494], ["Ni", "4c", 0.4445, 0.25, 0.5168], ["Bi", "4c", 0.1674, 0.25, 0.6565]], "relaxed_in": "r²SCAN+rVV10", "starting_structure": "a calculated one from the Open Quantum Materials Database"}, "values": {"sites": {"La1": {"Vzz_1e21_V_per_m2": 8.12, "asymmetry": 0.69, "isotope": "139La", "quadrupole_coupling_size_MHz": 40.4, "highest_NQR_line_MHz": 8.22}, "La2": {"Vzz_1e21_V_per_m2": 4.54, "asymmetry": 0.41, "isotope": "139La", "quadrupole_coupling_size_MHz": 22.6, "highest_NQR_line_MHz": 4.76}, "Ni": {"Vzz_1e21_V_per_m2": -11.4, "asymmetry": 0.97, "isotope": "61Ni", "quadrupole_coupling_size_MHz": 44.7, "highest_NQR_line_MHz": 25.6}, "Bi": {"Vzz_1e21_V_per_m2": -11.6, "asymmetry": 0.59, "Vzz_axis": "along b", "isotope": "209Bi", "quadrupole_coupling_size_MHz": 118, "highest_NQR_line_MHz": 19.1}}}, "ground_state": {"method": "r²SCAN+rVV10", "program": "our DFT code", "energy_above_hull_meV_per_atom": 0, "magnetic_order": "antiferromagnetic"}, "notes_on_the_results": {"notes": ["By Löwdin's projections, Bi's p orbital along the axis of Vzz holds 1.29 electrons, and the two across it 1.28 each on average. These counts move charge from anions to cations, so they compare only between sites with like neighbours, and to about 0.03 electron. In our tests an imbalance of under 0.2 electron followed the gradient poorly.", "At La1, La2 and Ni, a coarser mesh of k-points may change the gradient by up to a quarter, or by 0.04 × 10²¹ V/m² where it is small.", "Where the asymmetry is near 1, Vzz's sign and axis say little.", "The remaining notes are on the crystal's structure and ground state.", "Only some starts reach its moments, and DFT often gives such a metal moments that the real one lacks, so this one's may not be real."]}, "run_times": {"this_property": ["Our DFT code, r²SCAN+rVV10 single point with electric field gradients, 2 runs (16 atoms, spin-polarised, 800 eV cutoff): 6.8 min (192 k-points) and 17 min (400 k-points) on 16 vCPUs (AMD EPYC).", "Our DFT code, r²SCAN+rVV10 single point (16 atoms, 192 k-points, spin-polarised): 3.1 min on 16 vCPUs (AMD EPYC).", "Together these used 7.2 vCPU-hours."]}}